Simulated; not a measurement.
{"formula": "BiSBr", "space_group": "Pnma", "property": "relaxed structure and ground state", "method": {"name": "PBEsol", "program": "VASP 6.6.1", "in_general": "The crystal is relaxed with density functional theory in VASP, a plane-wave PAW code, using PBEsol, a GGA functional, with spin. DFT starts from a learned potential's guess (PET-MAD or PET-OMat) where that lies near the starting structure, and from the starting structure too where the guess goes far. A few collinear magnetic orders are tried wherever a moment survives, and the relaxation keeps the starting symmetry unless such an order lowers it. All this is at 0 K, for perfectly ordered crystals, without zero-point energy, spin–orbit coupling, a Hubbard U or long-range dispersion forces. VASP gives the energies, forces and stresses, and our own optimiser moves the atoms and the cell, with the stress corrected for the finite cutoff.", "caveats": ["Spin–orbit coupling, which is left out, may narrow this gap. In our tests on 266 insulators with bismuth, pooled over methods from PBE and r²SCAN to hybrids and G₀W₀, it took 0.45 eV off the gap in the median, and up to 1.7."]}, "values": {"volume_Å3_per_atom": 26.84, "density_g_per_cm3": 6.62, "formation_energy_eV_per_atom": -0.558, "band_gap_eV": 1.85, "least_direct_gap_eV": 1.91, "magnetic_order": "none"}, "structure": {"cell": {"a": 8.121, "b": 4.023, "c": 9.859}, "sites": [["Bi", "4c", 0.1374, 0.25, 0.1325], ["S", "4c", 0.3305, 0.25, 0.449], ["Br", "4c", 0.0171, 0.25, 0.6769]], "relaxed_in": "PBEsol", "starting_structure": "a calculated one from the Materials Project", "before_relaxation": {"space_group": "Pnma", "cell": {"a": 8.39, "b": 4.085, "c": 10.011}, "sites": [["Bi", "4c", 0.128, 0.25, 0.1326], ["S", "4c", 0.3347, 0.25, 0.4524], ["Br", "4c", 0.0126, 0.25, 0.6789]]}}, "notes_on_the_results": {"notes": ["Relaxed BiSBr: space group Pnma, 12 atoms in the primitive cell, 26.84 Å³ per atom, 6.62 g/cm³", "Neighbours: Bi has 3 S (1 at 2.62 and 2 at 2.72 Å) and 4 Br (2 at 3.03 and 2 at 3.48 Å) [1 more S at 3.49 Å]. S has 3 Bi (1 at 2.62 and 2 at 2.72 Å). Br has 4 Bi (2 at 3.03 and 2 at 3.48 Å, the nearest two 83° apart). The shortest Bi–Bi distance is 3.98 Å.", "The strongest bonds, judged by their lengths, form chains, and the shortest contact between those is S–Br at 3.39 Å.", "Formation energy: −0.558 eV per atom, from rhombohedral Bi (space group R-3m), orthorhombic S₈ (space group Fddd) and solid Br₂ (space group Cmce).", "Magnetism: no moments survive from a start with parallel spins.", "Band gap (PBEsol): 1.85 eV, indirect, from a point near k = (0, 0.19, 0) to a point near k = (0.25, 0, 0.33). The least direct gap is 1.91 eV, at a point near k = (0.25, 0, 0.33). Spin–orbit coupling, which is left out, may narrow this gap. In our tests on 266 insulators with bismuth, pooled over methods from PBE and r²SCAN to hybrids and G₀W₀, it took 0.45 eV off the gap in the median, and up to 1.7. Here k is in the reciprocal axes of the conventional cell."]}, "run_times": {"this_calculation": ["VASP, PBEsol single point (12 atoms, 16 k-points, spin-polarised, light settings): 30 s on 16 vCPUs (Intel Xeon).", "The learned potential PET-OMat, finite-difference Hessian to precondition DFT's relaxation, 2 runs (12 atoms): 12 to 13 s each on 4 vCPUs (AMD EPYC).", "VASP, PBEsol relaxation, 2 runs (12 atoms): 1.8 min (16 k-points, 6 steps) and 3.8 min (72 k-points, 3 steps) on 16 vCPUs (AMD EPYC).", "VASP, PBEsol single point with band energies (12 atoms, 36 k-points, bands at 116 k-points): 3.6 min on 16 vCPUs (AMD EPYC).", "Together these used 2.6 vCPU-hours."]}}